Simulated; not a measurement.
{"formula": "Ba11Bi10", "space_group": "I4/mmm", "property": "relaxed structure and formation energy", "method": {"name": "r²SCAN+rVV10", "program": "dft", "known_error": "On compounds with a large volume per atom in our tests, it missed measured formation enthalpies by 0.06 eV per atom and volumes by 1.7% on average. Its competing phases and elements may have used any of our builds. Put on one zero, their energies agreed within 0.13 meV per atom in nine of ten, but about one magnetic run in fifty ended in another state."}, "notes": ["A learned potential took the relaxation's first steps, and DFT finished it. No distortion of lower symmetry was looked for, except any that an order of spins or orbitals brings, so the crystal may be unstable against one.", "The values with spin–orbit coupling rest on a further run, with no atom moved and the spins started along c. All the others leave it out.", "The hull is built from a list of measured and predicted phases of these elements, in the same method. Most of those were relaxed by a learned potential and then loosely by DFT, which in a few left the potential's cell as it was.", "Without spin–orbit coupling, which lowers free atoms of Tl, Pb, Bi and Po, the cohesive energy is too high.", "The states at the Fermi level are averaged over about 0.1 eV.", "A label such as Ba1 counts that element's sites, in the structure's order.", "The formation energy is relative to bcc Ba and rhombohedral Bi.", "A real form can lie above another if it is made at high pressure or temperature. DFT can also misrank two forms, as r²SCAN puts rutile above anatase, and hcp Co above bcc."], "caution": "Some of these results are doubtful; see the notes after them.", "structure": {"cell": {"a": 13.285, "c": 19.575}, "sites": [["Ba", "4e", 0, 0, 0.345], ["Ba", "8h", 0.168, 0.168, 0], ["Ba", "16n", 0, 0.2512, 0.1908], ["Ba", "16n", 0, 0.3301, 0.3957], ["Bi", "4d", 0, 0.5, 0.25], ["Bi", "4e", 0, 0, 0.1182], ["Bi", "8h", 0.3805, 0.3805, 0], ["Bi", "8i", 0.359, 0, 0], ["Bi", "16m", 0.2107, 0.2107, 0.32]], "relaxed_in": "r²SCAN+rVV10", "before_relaxation": {"source": "a calculated one from the Materials Project", "space_group": "I4/mmm", "cell": {"a": 13.406, "c": 19.912}, "sites": [["Ba", "4e", 0, 0, 0.3469], ["Ba", "8h", 0.1679, 0.1679, 0], ["Ba", "16n", 0, 0.2509, 0.1913], ["Ba", "16n", 0, 0.3297, 0.3953], ["Bi", "4d", 0, 0.5, 0.25], ["Bi", "4e", 0, 0, 0.1172], ["Bi", "8h", 0.381, 0.381, 0], ["Bi", "8i", 0.3602, 0, 0], ["Bi", "16m", 0.2108, 0.2108, 0.3193]]}}, "values": {"formation_energy_eV_per_atom": -1.131, "energy_above_hull_meV_per_atom": 11, "cohesive_energy_eV_per_atom": 3.51, "band_gap_eV": 0.0, "states_at_fermi_level_per_eV_per_atom": 0.2, "unenhanced_sommerfeld_coefficient_mJ_per_K2_per_mol_of_atoms": 0.47, "density_g_per_cm3": 6.92, "volume_Å3_per_atom": 41.13, "magnetic_order": "ferromagnetic", "kind_of_order_is_decided_in_this_method": false, "net_moment_μB_per_formula_unit": 1.55, "formation_energy_with_spin_orbit_eV_per_atom": -1.132, "band_gap_with_spin_orbit_eV": 0.0, "dimensions_of_bonding": 3, "is_polar": false, "nearest_neighbours_Å": {"Bi–Bi": 3.11, "Ba–Bi": 3.38}, "neighbours": {"Ba1": "9 Bi (4 at 3.78, 4 at 3.99 and 1 at 4.44 Å) and 8 Ba at 4.50 Å", "Ba2": "7 Bi (2 at 3.38 and 5 at 3.91 to 4.20 Å, the nearest two 173° apart)", "Ba3": "7 Bi at 3.50 to 4.00 Å and 6 Ba at 4.14 to 4.50 Å", "Ba4": "7 Bi at 3.54 to 3.81 Å and 6 Ba at 4.08 to 4.52 Å", "Bi1": "8 Ba (4 at 3.50 and 4 at 3.64 Å) [triangular dodecahedron]", "Bi2": "9 Ba (4 at 3.63, 4 at 3.91 and 1 at 4.44 Å)", "Bi3": "2 Bi at 3.18 Å (90° apart) and 7 Ba (2 at 3.78, 4 at 3.81 and 1 at 3.99 Å) [2 more Bi at 3.92 Å]", "Bi4": "8 Ba (2 at 3.38, 4 at 3.57 and 2 at 4.00 Å) and 1 Bi at 3.75 Å", "Bi5": "1 Bi at 3.11 Å and 8 Ba at 3.54 to 4.20 Å [1 more Bi at 3.92 Å]"}, "lowest_mixture_of_other_formulas": [{"formula": "Ba5Bi4", "space_group": "Cmce", "share_of_atoms": 0.796, "formation_energy_eV_per_atom": -1.187, "structure_is_by_analogy": true}, {"formula": "Ba2Bi3", "space_group": "Immm", "share_of_atoms": 0.204, "formation_energy_eV_per_atom": -0.952, "structure_is_from": "the Materials Project"}], "energy_above_that_mixture_meV_per_atom": 8}, "notes_on_the_results": {"notes": ["The crystal lies 11 meV per atom above another structure of this formula, one built by analogy with a form of Ba₁₁Sb₁₀, in space group Immm. That structure has a formation energy of −1.142 eV per atom and 41.2 Å³ per atom, and is listed with 42 atoms in its primitive cell. On its own mesh of k-points, that structure's gap is zero in r²SCAN+rVV10.", "The relaxed crystal is itself among the listed phases, one from the Materials Project, and the Materials Project or the COD lists a sample in its space group.", "The magnetic order is undecided, since a rougher run with opposed spins, which are slight within the atomic spheres, ended near or below parallel spins and wasn't followed up. DFT often gives a metal weak moments that the real one lacks, so this one's may not be real.", "Its states at the Fermi level have no value with spin–orbit coupling, since the ground state and the further runs with it and without it don't all have the same net moment, which may or may not be the coupling's doing.", "The moments vanish in a run with spin–orbit coupling, so the magnetic order that is given may exist only without it."]}, "run_times": {"relaxation_and_ground_state": ["The learned potential PET-MAD, first guess at the structure, which DFT may not use (42 atoms): 15 s on 4 vCPUs (AMD EPYC).", "r²SCAN+rVV10 single point, 8 runs: from 16 s (42 atoms, 3×3×3 k-mesh, light settings) to 2.1 min (42 atoms, 3×3×3 k-mesh, spin-polarised, light settings) on 16 vCPUs (AMD EPYC), summing to 6.6 min.", "r²SCAN+rVV10 relaxation, 4 runs (42 atoms): from 61 s (75 k-points, 5 steps) to 2.1 min (3×3×3 k-mesh, spin-polarised, 8 steps) on 16 vCPUs (AMD EPYC), summing to 5.6 min.", "r²SCAN+rVV10 single point with band energies (42 atoms, 75 k-points, bands at 37 k-points, spin-polarised): 95 s on 16 vCPUs (AMD EPYC).", "r²SCAN+rVV10 single point with density of states (42 atoms, 16 k-points, 128-point k-mesh for the density of states, spin-polarised): 68 s on 16 vCPUs (AMD EPYC).", "r²SCAN+rVV10+SOC single point with density of states, 2 runs (42 atoms, 16 k-points, 128-point k-mesh for the density of states): 4.7 to 4.9 min each on 16 vCPUs (AMD EPYC).", "Together these used 6.6 vCPU-hours."]}}